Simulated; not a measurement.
{"defect": "a vacancy of O", "passivant": "F", "place": "6.5 Å into the amorphous In₂O₃ from interface 1, amorphous In₂O₃ under amorphous HfO₂", "stack": "amorphous HfO₂ on amorphous In₂O₃", "series": ["the passivants of one O vacancy (at O86, a vacancy of O) in a stack of amorphous HfO₂ on amorphous In₂O₃, by the passivant", "F at the O vacancy of amorphous In₂O₃ in a stack of amorphous HfO₂ on amorphous In₂O₃, by its depth at interface 1, amorphous In₂O₃ under amorphous HfO₂"], "model": "The clean cell has 250 atoms and is 11.0 × 11.0 Å in the plane. It repeats 14 Å of amorphous In₂O₃ and 12 Å of amorphous HfO₂, with no vacuum. The periodic stack has 14 Å of amorphous In₂O₃ and 12 Å of amorphous HfO₂, with two abrupt interfaces and no hydrogen. Both glasses were melted and quenched together, with walls to keep their cations from mixing, on the learned potential NEP89, and then annealed on the learned potential PET-MAD, while a restraint kept the layers from polarising along the normal. This one was chosen from 8 that r²SCAN relaxed, by their energies, gaps, built-in fields and odd coordinations. r²SCAN aged it by keeping whichever of 420 local disturbances lowered it without ordering the glass further, and relaxed its atoms and its period at a fixed area. It is one model of many possible local structures.", "method": "Plane-wave PAW DFT in our DFT code, with waves that fade out about a cutoff of 510 eV and end at 561, the one k-point (¼, ¼, ¼) and 0.01 eV of Gaussian smearing. The meta-GGA r²SCAN and the screened hybrid HSE06 each relaxed all the atoms, at a fixed lattice. The learned potential PET-MAD, which knows no charge, relaxed 50 starts of the bare defect and 44 with the passivant, and proposed their forms. Rough neutral single points, and then the relaxed states' orbitals, suggested which charges could be stable with the Fermi level between about -0.3 and 2.3 eV on HSE06's scale below. No charge past ±4 was tried, nor past ±2 in a cell that differs from the clean one only by an O atom or an added H. r²SCAN relaxed the likeliest forms, and any that were built by rule, with the charge +2, +1 or 0 when bare and +1 or 0 with the passivant. In each charge that the bare defect or the passivated one held, it also relaxed any new form among the lowest two that another learned potential found from those forms and 32 or more distortions. For the bare and the passivated defect that search had two rounds, whose starts and forms are counted together, repeats included. The second had more and other distortions, and handed up to twice as many forms to r²SCAN. HSE06 relaxed the lowest of them, and further starts. Each charge's lowest state was then solved again with a free spin and a search for lower electronic states. A charge counts only if it stays at the defect, and its periodic images are removed by this study's own solution of Komsa and Pasquarello's model for layered dielectrics. The single points are only of the charges that HSE06 holds. So small a cell can't show a shallow level. A layer's band edges are calculated apart, in the same functional on a k-mesh, and lined up by the potential at its inner atoms. They are the bulk material's, and lack a thin layer's confinement, though a monolayer's are those of the lone sheet. A crystal's have r²SCAN's shift from spin–orbit coupling, which nothing else has, and a glass's lie in the tails of its bands. No energy has vibrations or temperature.", "known_errors": "Against 10 measured activation energies of H₂'s reaction with dangling bonds and of the H's loss, with zero-point terms, HSE06 was 0.35 eV off on average (16% of their size). That missed our marks, but beat predicting no change between like cases. The others' mean misses were: HISS 0.36 eV (17%), r²SCAN 0.39 eV (18%). At the Si and Ge of a channel, its barriers counted from H₂ in the gas were on average 0.33 eV too low (21%), and its energies to free an H atom 0.48 eV too high (18%). Some of the measured barriers count from H₂ dissolved in the oxide, which could move that first error by 0.1 eV (6%) either way. Those are all in Si, SiGe, SiC or SiO₂, and no other material's, passivant's or step's energy was checked. r²SCAN's anharmonic X–H stretches were on average 2.6% from 12 measured ones, some of them on free surfaces. That failed our check, as it did no better between like cases than predicting no change. Against 10 measured levels of dangling bonds at Si and SiC under SiO₂, HSE06 was 0.58 eV off on average (28% of the gap). That failed our check, as it did no better between like cases than predicting no change. On Si its +1/0 levels were on average 0.31 eV too low (28%), and its 0/−1 levels 0.13 eV too high (12%). On SiC those of a C adatom over a second-layer C, which may not be the measured centre, were 2.01 eV too high (62%). Against 46 measured levels of main-group defects in bulk crystals, placed in the middle of such stacks' channels, HSE06 gave a value for 43, and was 0.13 eV off on average (7% of the gap). That missed our marks, but beat predicting no change between like cases. Against 24 measured levels of transition metals placed likewise, HSE06 was 0.18 eV off on average (13% of the gap). That passed our check. Against 9 measured levels in insulators, which are less surely assigned, HSE06 gave a value for 7, and was 0.54 eV off on average (8% of the insulator's calculated gap), mostly too low. That missed our marks, but beat predicting no change between like cases. Against 36 measured valence offsets at insulators, HSE06 was 0.73 eV off on average (36% of their size), mostly too low. That missed our marks, but beat predicting no change between like cases. HSE06's isotropic hyperfine couplings were a median of 22% from 9 measured ones. That missed our marks, but beat predicting no change between like cases. A 4×4 k-mesh moved r²SCAN's formation energies of seven defects by up to 0.03 eV (about 1%) in a stack on Si that is 12 Å wide, and a Si vacancy's by 0.18 eV (about 5%) in one of 11 Å. The search for forms had one round unless the method says two, and it can miss a lower one, above all in a glass. After one round, a harder search put some charge over 0.1 eV lower in r²SCAN in 18 of 70 random defects, by 0.55 eV on average (19% of those formation energies) and up to 1.3. After two, a third round did so in 8 of 50 others, by 0.47 eV on average (23% of those formation energies) and up to 1.0. A state with fewer than two unpaired electrons had our DFT code's light search for lower electronic states, and its standard one lowered none of 180 such states. In 139 defects, VASP's r²SCAN levels on the same structures differed by 0.02 eV on average (0.8% of the first layer's HSE06 gap). In 73 cases drawn at random, a wider search from another seed found a passivated form over 0.1 eV lower in r²SCAN for 21, by up to 3.44 eV (74% of its binding energy). In 69 cases, VASP's r²SCAN binding energy on the same structures differed by 0.03 eV on average (0.5%).", "notes": ["The lone interstitial: In HSE06's charge −1 it brings the new bonds In3–F251, In5–F251, In12–F251, In28–O125 and In51–O61. Charge +1 is lower in part of the gap, with holes in a new bond between two of the stack's anions beside the F. At the valence edge only the ion is used, since such a glass can trap holes in that way by itself.", "Bare: No vacancy was annealed. An ionic glass can close up around an ionised one, so charge +2 may reach lower forms, which would raise its levels. In two bulk cells of amorphous IGZO, anneals gained 0.5 to 0.9 eV, though much of that may have been the glass's own ageing.", "Bare: A level within about 1 eV of an edge of amorphous In₂O₃ may be that of a carrier which the glass traps by itself, beside the defect.", "Bare: At a level outside the gap of amorphous In₂O₃, one of the two charges would in time give its carrier to those bands. It stays at the defect here, since this thin cell's gap is wider or its own atoms hold it.", "With the passivant: Other charges were tried only in r²SCAN, which gave none that HSE06 took up. This cell can't show a shallow level.", "The interstitial F that some binding energies count from isn't at the named place in every charge. In HSE06 its charge −1 lies 3.2 Å into the amorphous In₂O₃.", "Bare: In a separate study, in a cell of twice the area, charge +1 didn't stay at the defect or gave no result, so it may be bound only by the small cell."], "conventions": "Edges, levels and orbitals count from each functional's own valence edge of amorphous In₂O₃, where that layer comes nearest to the bare defect, though a lone interstitial inside that layer counts from the edge at its own place. A built-in field makes that edge vary with depth, which moves any energy that changes the charge. A binding energy is what it takes to remove the passivant, and a reaction energy is negative where passivation gives energy off. An energy at an edge or at mid-gap has the Fermi level there in amorphous In₂O₃, and each defect in its lowest held charge. Atoms keep their numbers in the clean stack, added ones follow those, and z runs across the layers. Each near atom is at its periodic image nearest the defect, so a bond may cross the cell's edge. An IAO charge is an atom's charge in our DFT code's intrinsic atomic orbitals.", "band_edges_eV": {"HSE06": {"amorphous In₂O₃": {"valence": 0.0, "conduction": 2.04}, "amorphous HfO₂": {"valence": -0.2, "conduction": 5.36}}, "HISS": {"amorphous In₂O₃": {"valence": 0.0, "conduction": 2.96}, "amorphous HfO₂": {"valence": -0.22, "conduction": 6.14}}, "TASK": {"amorphous In₂O₃": {"valence": 0.0, "conduction": 2.02}, "amorphous HfO₂": {"valence": -0.19, "conduction": 5.13}}, "r²SCAN": {"amorphous In₂O₃": {"valence": 0.0, "conduction": 1.12}, "amorphous HfO₂": {"valence": -0.18, "conduction": 4.26}}}, "binding_energy_eV": {"against a free F atom": {"with both in charge +1": {"HSE06": 5.66, "HISS": 6.06, "r²SCAN": 5.94}, "at the valence edge": {"HSE06": 3.14, "HISS": 2.75, "r²SCAN": 4.27}, "at mid-gap": {"HSE06": 4.16, "HISS": 4.23, "r²SCAN": 4.84}, "at the conduction edge": {"HSE06": 5.18, "HISS": 5.71, "r²SCAN": 5.4}}, "against interstitial F, as found at one place 5.8 Å into the amorphous In₂O₃": {"at the valence edge, with that as the fluoride ion": {"HSE06": 1.95, "r²SCAN": 1.97}, "at mid-gap, with that as the fluoride ion": {"HSE06": 1.95, "r²SCAN": 1.97}, "at the conduction edge, with that as the fluoride ion": {"HSE06": 1.95, "r²SCAN": 1.97}, "at mid-gap, with that in its lowest charge, which in HSE06 is +1": {"r²SCAN": 1.97}}}, "reaction_energy_at_mid-gap_eV": {"exchanging atoms with F₂ molecules": {"HSE06": -3.38, "HISS": -3.58, "r²SCAN": -3.98}, "from HF, giving off 1/2 H₂": {"r²SCAN": -1.16}}, "effect on the gap of amorphous In₂O₃": {"bare, it has the charge +2 across the gap, as a fixed charge or an ionised donor; with the passivant, it has the charge +1 across the gap, as a fixed charge or an ionised donor": ["HSE06", "HISS", "r²SCAN"]}, "lowest_held_charges_as_the_Fermi_level_rises_through_that_gap": {"bare": {"HSE06": ["+2"], "HISS": ["+2"], "TASK": ["+2", "0"], "r²SCAN": ["+2"]}, "passivated": {"HSE06": ["+1"], "HISS": ["+1"], "r²SCAN": ["+1"]}}, "charge_transition_levels_eV": {"bare": {"+2/+1, which are never the lowest together in HSE06": {"HSE06": 2.52, "HISS": 3.31, "TASK": 2.17, "r²SCAN": 1.67}, "+2/0": {"HSE06": 2.49, "HISS": 3.21, "TASK": 1.97, "r²SCAN": 1.66}, "+1/0, which are never the lowest together in HSE06": {"HSE06": 2.47, "HISS": 3.11, "TASK": 1.76, "r²SCAN": 1.66}}, "passivated": "No deep level was found."}, "agreement_of_the_functionals": {"spread_of_the_binding_energy_at_mid-gap": "0.68 eV, or 16% of HSE06's binding energy", "all_give_the_reaction_with_the_elements_one_sign": true, "all_give_one_effect_on_the_gap": true}, "bare_at_mid-gap_in_HSE06": [{"charge": "+2", "net_spin_moment_mu_B": 0, "atoms": [{"atom": "In30", "bonds_angstrom": {"O217": 2.001, "O173": 2.034, "O70": 2.105, "O128": 2.129}, "bond_angles_degrees": [86.2, 101.0, 108.9, 113.3, 116.0, 126.9], "iao_charge": 1.22, "iao_charge_in_the_clean_stack": 1.22}, {"atom": "In52", "bonds_angstrom": {"O71": 2.056, "O66": 2.09, "O99": 2.094, "O83": 2.122, "O233": 2.241}, "iao_charge": 1.22, "iao_charge_in_the_clean_stack": 1.21}, {"atom": "In4", "bonds_angstrom": {"O66": 2.092, "O85": 2.108, "O79": 2.119, "O69": 2.211, "O70": 2.236}, "iao_charge": 1.22, "iao_charge_in_the_clean_stack": 1.22}, {"atom": "In34", "bonds_angstrom": {"O226": 2.035, "O88": 2.059, "O194": 2.267, "O85": 2.279, "O217": 2.281}, "iao_charge": 1.23, "iao_charge_in_the_clean_stack": 1.23}, {"atom": "In13", "bonds_angstrom": {"O60": 2.052, "O185": 2.055, "O56": 2.116, "O84": 2.118, "O174": 2.22}, "iao_charge": 1.19, "iao_charge_in_the_clean_stack": 1.19}, {"atom": "O90", "bonds_angstrom": {"In1": 2.104, "In38": 2.111, "Hf146": 2.277}, "bond_angles_degrees": [99.7, 103.2, 109.8], "iao_charge": -0.83, "iao_charge_in_the_clean_stack": -0.81}, {"atom": "In20", "bonds_angstrom": {"O97": 2.019, "O104": 2.029, "O233": 2.035, "O70": 2.193}, "bond_angles_degrees": [97.4, 106.9, 106.9, 107.6, 107.9, 128.6], "iao_charge": 1.25, "iao_charge_in_the_clean_stack": 1.24}, {"atom": "O117", "bonds_angstrom": {"In39": 2.092, "In23": 2.12, "In45": 2.131}, "bond_angles_degrees": [95.5, 111.1, 127.5], "iao_charge": -0.82, "iao_charge_in_the_clean_stack": -0.82}], "distances_across_the_defect_angstrom": {"In52–In4": 3.64, "In30–In34": 3.67, "In30–In4": 3.68, "In4–In34": 3.98, "In30–In52": 4.21, "In52–In34": 5.37}, "new_bonds_angstrom": {"In13–O174": 2.22, "In51–O61": 2.27}, "broken_bonds_angstrom": {"In13–O90": 2.87, "In20–O117": 2.75, "In24–O61": 3.07, "In39–O109": 2.82, "In51–O83": 2.82}, "largest_move_of_a_host_atom_angstrom": {"beyond": 0.55}, "included_correction_for_periodic_images_eV": 0.12}], "passivated_in_HSE06": [{"charge": "+1", "net_spin_moment_mu_B": 0, "atoms": [{"atom": "F251", "bonds_angstrom": {"In52": 2.26, "In30": 2.283}, "bond_angles_degrees": [113.0], "iao_charge": -0.53}, {"atom": "In13", "bonds_angstrom": {"O60": 2.056, "O185": 2.069, "O84": 2.075, "O56": 2.096, "O174": 2.206}, "iao_charge": 1.18, "iao_charge_in_the_clean_stack": 1.19}, {"atom": "O90", "bonds_angstrom": {"In38": 2.099, "In1": 2.112, "Hf146": 2.243}, "bond_angles_degrees": [103.3, 104.8, 108.6], "iao_charge": -0.83, "iao_charge_in_the_clean_stack": -0.81}], "new_bonds_angstrom": {"In13–O174": 2.21, "In30–F251": 2.28, "In52–F251": 2.26}, "broken_bonds_angstrom": {"In13–O90": 2.93}, "largest_move_of_a_host_atom_angstrom": {"within 5 Å": 0.31, "beyond": 0.57}, "included_correction_for_periodic_images_eV": 0.03, "near_atoms_angstrom": {"F251": [0.0, 0.0, 0.0], "In52": [1.21, 1.15, -1.53], "In30": [0.6, 0.47, 2.15], "In4": [-1.83, 1.84, 0.01], "In34": [-1.83, -1.78, 1.11], "O66": [-0.26, 2.63, -1.11], "O70": [2.23, 1.78], "O128": [2.6, 0.17, 1.43], "O85": [-2.83, 0.21, 0.87], "O69": [-2.32, 0.62, -1.8], "O217": [-0.69, -0.94, 2.81], "O99": [0.62, -0.26, -3.0], "In41": [-1.27, -1.28, -2.52], "O83": [3.06, -0.02, -1.36], "O226": [-0.36, -3.18, 1.03], "O233": [2.16, 2.59, -0.13], "O194": [-2.67, -1.96, -1.05], "In1": [-1.71, 3.03, 3.59], "O90": [-0.97, 1.91, 5.22], "In38": [1.06, 2.36, 5.47], "O84": [-4.11, -0.55, 4.59], "O185": [-1.91, -1.8, 5.78], "In13": [-2.92, -0.04, 6.2], "O60": [-3.81, 1.79, 6.49], "O56": [-1.57, 0.75, 7.6], "Hf146": [-1.93, 2.85, 7.03], "O174": [-4.3, -1.48, 7.15]}}], "charges_tried_and_not_held_with_the_passivant": {"r²SCAN": {"0": "an electron lay in the stack's own empty states, wholly or in part"}}, "run_times": ["r²SCAN relaxation in our DFT code, 42 runs (249 to 251 atoms): 114 to 1,490 s each on 16 vCPUs (AMD EPYC, Intel Xeon).", "search of the defect's forms with the learned potential PET-MAD, 6 runs (249 to 251 atoms): 102 to 754 s each on 16 vCPUs (AMD EPYC, Intel Xeon).", "r²SCAN single point with a search for lower states in our DFT code, 8 runs (249 to 251 atoms): 163 to 346 s each on 32 vCPUs (AMD EPYC).", "r²SCAN rough single points on the proposed forms in our DFT code, 8 runs (249 to 251 atoms): 66 to 315 s each on 16 vCPUs (AMD EPYC).", "relaxations with a learned potential, and not DFT, 14 runs (249 to 251 atoms): 6 to 19 s each on one shared H100.", "HSE06 relaxation in our DFT code, 5 runs (250 to 251 atoms): 21 to 29 s each on one H200.", "HSE06 single point with a search for lower states in our DFT code, 4 runs (250 to 251 atoms): 55 to 59 s each on one H200.", "HSE06 relaxation in our DFT code, 3 runs (249 atoms): 436 to 2,495 s each on 32 vCPUs (AMD EPYC, AMD EPYC 9755).", "HSE06 single point with a search for lower states in our DFT code, 3 runs (249 atoms): 1,941 to 2,490 s each on 32 vCPUs (AMD EPYC, Intel Xeon).", "HISS single point with a search for lower states in our DFT code, 3 runs (249 atoms): 1,483 to 3,348 s each on 32 vCPUs (AMD EPYC, AMD EPYC 9755, Intel Xeon).", "HISS single point with a search for lower states in our DFT code, 2 runs (250 atoms): 74 to 83 s each on one H200.", "TASK single point with a search for lower states in our DFT code, 4 runs (249 to 250 atoms): 154 to 820 s each on 32 vCPUs (AMD EPYC, AMD EPYC 9755, Intel Xeon).", "HSE06 relaxation in our DFT code, 3 runs (251 atoms): 27 to 104 s each on one H100.", "HSE06 single point with a search for lower states in our DFT code (251 atoms): 63 s on one H100."]}